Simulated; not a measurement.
{"formula": "LiYAc2S5", "space_group": "Cmc2_1", "property": "electric field gradients and quadrupole couplings", "method": {"name": "r²SCAN", "program": "dft", "known_error": "In our tests on 74 crystals, 83 quadrupole couplings of various elements lay typically 10% from the measured ones, and within 25% four times in five, though small ones can be far off."}, "notes": ["The gradients are for atoms at rest. Vzz is the tensor's principal value of largest size. A coupling is the size of eQVzz/h, for the isotope's tabulated quadrupole moment Q (Stone, IAEA, INDC(NDS)-0833, 2021). A site's number counts its element's sites in the structure's order.", "We haven't compared a gradient at Ac1 and Ac2 with measurement, so the known error doesn't cover it.", "The values leave out spin–orbit coupling.", "The remaining notes are on the crystal's structure and ground state.", "The gap in r²SCAN is typically 20 to 30% too narrow, by our tests."], "caution": "Some of these results are doubtful; see the notes after them.", "values": {"sites": {"Li": {"Vzz_1e21_V_per_m2": 0.198, "asymmetry": 0.29, "Vzz_axis": "at 82° to its shortest bond (to S)", "isotope": "7Li", "quadrupole_coupling_size_MHz": 0.191, "highest_NQR_line_MHz": 0.097}, "Y": {"Vzz_1e21_V_per_m2": -3.94, "asymmetry": 0.97}, "Ac1": {"Vzz_1e21_V_per_m2": 13.4, "asymmetry": 0.42}, "Ac2": {"Vzz_1e21_V_per_m2": -18.6, "asymmetry": 0.4}, "S1": {"Vzz_1e21_V_per_m2": -3.09, "asymmetry": 0.14, "isotope": "33S", "quadrupole_coupling_size_MHz": 5.18, "highest_NQR_line_MHz": 2.6}, "S2": {"Vzz_1e21_V_per_m2": -2.04, "asymmetry": 0.96, "isotope": "33S", "quadrupole_coupling_size_MHz": 3.42, "highest_NQR_line_MHz": 1.95}, "S3": {"Vzz_1e21_V_per_m2": -2.23, "asymmetry": 0.56, "isotope": "33S", "quadrupole_coupling_size_MHz": 3.74, "highest_NQR_line_MHz": 1.97}, "S4": {"Vzz_1e21_V_per_m2": -3.25, "asymmetry": 0.5, "isotope": "33S", "quadrupole_coupling_size_MHz": 5.45, "highest_NQR_line_MHz": 2.84}, "S5": {"Vzz_1e21_V_per_m2": -3.45, "asymmetry": 0.59, "isotope": "33S", "quadrupole_coupling_size_MHz": 5.78, "highest_NQR_line_MHz": 3.06}}}, "structure": {"cell": {"a": 4.142, "b": 17.026, "c": 12.24}, "sites": [["Li", "4a", 0, 0.0184, 0], ["Y", "4a", 0, 0.3029, 0.4746], ["Ac", "4a", 0, 0.3748, 0.1771], ["Ac", "4a", 0, 0.3903, 0.7923], ["S", "4a", 0, 0.0004, 0.1946], ["S", "4a", 0, 0.1403, 0.4785], ["S", "4a", 0, 0.1938, 0.1247], ["S", "4a", 0, 0.2112, 0.8229], ["S", "4a", 0, 0.4526, 0.4187]], "relaxed_in": "r²SCAN", "starting_structure": "a calculated one from the Alexandria database"}, "ground_state": {"method": "r²SCAN", "program": "dft", "energy_above_hull_meV_per_atom": 15, "magnetic_order": "none"}, "notes_on_the_results": {"notes": ["Where the asymmetry is near 1, Vzz's sign and axis say little."]}, "run_times": {"this_property": ["r²SCAN single point with electric field gradients (18 atoms, 120 k-points): 61 s on 4 vCPUs (Intel Xeon)."]}}